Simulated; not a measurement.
{"formula": "TaVF6", "space_group": "R-3m", "property": "electric field gradients and quadrupole couplings", "method": {"name": "r²SCAN+U (U = 1 eV on V)", "program": "dft", "known_error": "In our tests on 74 crystals, none a known magnet or with a U, 83 quadrupole couplings lay typically 10% from the measured ones, but small ones can be far off, and in four salts with nearly degenerate d orbitals Fe's Mössbauer splittings were mostly 1.6 to 3 times too large."}, "notes": ["The gradients are for atoms at rest. Vzz is the tensor's principal value of largest size. A coupling is the size of eQVzz/h, for the isotope's tabulated quadrupole moment Q (Stone, IAEA, INDC(NDS)-0833, 2021).", "Spin–orbit coupling is left out, which can move the gradients at and beside Ta. In our tests it moved some heavy elements' by next to nothing, and Bi's in Bi₂Se₃ by over half.", "The gradients are those of the magnetic state, whose order, uneven filling of the orbitals or slight distortion can give a site a gradient or an asymmetry that the structure's symmetry forbids. Where it makes a site's atoms differ, the largest is given. An NQR line leaves out the hyperfine field of that order, which would split it.", "The remaining notes are on the crystal's structure and ground state.", "With spin–orbit coupling a gap in r²SCAN+U is usually too narrow, so it needn't be nearer the real one than the gap without.", "The magnetic orders were compared without spin–orbit coupling, which is strong on Ta, and can change which is lowest.", "r²SCAN+U can choose the wrong magnetic order, or give one to a crystal that really has none."], "caution": "The crystal's structure or ground state is in some doubt; see the notes after the results.", "values": {"sites": {"Ta": {"Vzz_1e21_V_per_m2": -14.7, "asymmetry": 0.0, "isotope": "181Ta", "quadrupole_coupling_size_MHz": 1126, "highest_NQR_line_MHz": 241}, "V": {"Vzz_1e21_V_per_m2": 0.069, "asymmetry": 0.0, "Vzz_axis": "along c", "isotope": "51V", "quadrupole_coupling_size_MHz": 0.086, "highest_NQR_line_MHz": 0.018}, "F": {"Vzz_1e21_V_per_m2": 9.18, "asymmetry": 0.25}}}, "structure": {"cell": {"a": 5.892, "c": 13.105}, "sites": [["Ta", "3a", 0, 0, 0], ["V", "3b", 0, 0, 0.5], ["F", "18h", 0.1664, 0.8336, 0.5896]], "relaxed_in": "r²SCAN+U (U = 1 eV on V)", "starting_structure": "a calculated one from the Alexandria database"}, "ground_state": {"method": "r²SCAN+U", "program": "dft", "energy_above_hull_meV_per_atom": 82, "magnetic_order": "ferrimagnetic"}, "notes_on_the_results": {"notes": ["By Löwdin's projections, V's d orbitals hold 3.43 electrons, and dxy + dx²−y² − (dxz + dyz)/2 − dz² is −0.02, with z along the axis of Vzz. These counts move charge from anions to cations, so they compare only between sites with like neighbours, and to about 0.03 electron. A positive imbalance makes Vzz more positive, but uneven p orbitals, which aren't counted, often outweigh it.", "The remaining notes are on the crystal's structure and ground state.", "Another structure of this formula, one built by analogy with a form of NbVF₆, in space group P-1, lies 7 meV per atom below the crystal.", "The crystal has moments on Ta, which has no U, and in our tests on such compounds the gap in r²SCAN+U was typically a third of HSE06's."]}, "run_times": {"this_property": ["r²SCAN+U single point with electric field gradients (8 atoms, 7×7×7 k-mesh, spin-polarised): 22 s on 4 vCPUs (AMD EPYC).", "r²SCAN+U single point (8 atoms, 7×7×7 k-mesh, spin-polarised): 26 s on 4 vCPUs (AMD EPYC).", "Together these used 3.2 vCPU-minutes."]}}